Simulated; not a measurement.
{"formula": "RbK2As", "space_group": "Fm-3m", "property": "refractive index and optical absorption", "method": {"name": "r²SCAN+rVV10 by independent particles, moved to HSE06's gap, without excitons, local fields, phonons or spin–orbit coupling", "program": "dft", "known_error": "In our tests on 54 crystals with direct gaps over 1.2 eV, it missed the refractive index measured below the gap by 3% on average, while Abbe numbers were about a quarter too high, and absorption near the edge was often only half the measured."}, "notes": ["The onsets share the error of HSE06's gap. In our tests on 150 semiconductors to which it gave 1 to 4 eV, HSE06 missed the measured gap by 0.3 eV on average, and was up to about 1 eV too narrow in ionic ones.", "The remaining notes are on the crystal's structure and ground state.", "The gap in r²SCAN+rVV10 is typically 20 to 30% too narrow, by our tests."], "caution": "Some of these results are doubtful; see the notes after them.", "values": {"refractive_index_at_long_wavelengths": 2.46, "electronic_permittivity": 6.04, "refractive_index_at_589_nm": 2.88, "abbe_number": null, "onset_of_direct_absorption_at_1_per_μm_eV": 1.51, "onset_above_band_gap_eV": 0.03, "onset_of_direct_absorption_at_10_per_μm_eV": 2.51, "direct_absorption_at_589_nm_per_μm": 6.4, "efficiency_of_an_ideal_solar_cell_0.5_μm_thick_by_direct_absorption_percent": 30.6}, "structure": {"cell": {"a": 8.069}, "sites": [["Rb", "4a", 0, 0, 0], ["K", "8c", 0.25, 0.25, 0.25], ["As", "4b", 0.5, 0.5, 0.5]], "relaxed_in": "r²SCAN+rVV10", "starting_structure": "a calculated one from the Alexandria database"}, "ground_state": {"method": "r²SCAN+rVV10", "program": "dft", "energy_above_hull_meV_per_atom": 0, "magnetic_order": "none"}, "notes_on_the_results": {"notes": ["Every transition is moved up by 0.13 eV, which makes the least direct gap 1.48 eV, as in HSE06. That is also its band gap.", "The transition across r²SCAN+rVV10's least direct gap, at Γ, is allowed: its Kane energy 2|p|²/m is 6.38 eV, as a mean over polarisations. That is summed over the 3 transitions within about 0.03 eV of the lowest.", "Up to 8 eV, the mean ε₂, smoothed by 0.1 eV, has peaks of 12 at 3.7 eV, 4.4 at 5.4 eV and 2.4 at 6.5 eV.", "Light of 589 nm lies above the direct gap, so the index there is the real part of a complex one, which we haven't tested and which can change fast with the wavelength. The index rises by 0.4098 from 656 to 486 nm, for an Abbe number of 4.6, which doesn't count, since the crystal absorbs at or near those wavelengths.", "Sunlight (AM1.5G) offers 29.8 mA/cm² above the band gap of 1.48 eV, of which a film 500 nm thick on a mirror, with no reflection at its front, absorbs 28.2. With only the radiative loss of a perfect absorber with that gap, a film's efficiency would be 30.6%.", "Spin–orbit coupling, which is left out, narrows the band gap by 0.07 eV, and may move the onsets by as much.", "The remaining notes are on the crystal's structure and ground state.", "An estimate puts this formula's other structure higher. It rests on a stored DFT result in the DFT code's r²SCAN, shifted by a fit to the scale of the DFT code's r²SCAN+rVV10. Only the shift depends on a structure that a learned potential relaxed."]}, "run_times": {"this_property": ["HSE06 single point with band energies (4 atoms, 5×5×5 k-mesh, bands at 3 k-points): 7 s on 16 vCPUs (Intel Xeon).", "r²SCAN+rVV10 single point with independent-particle optics (4 atoms, 5×5×5 k-mesh, 45 bands, k·p interpolation between the k-points): 10 s on 4 vCPUs (Intel Xeon).", "r²SCAN+rVV10 single point with independent-particle optics (4 atoms, 5×5×5 k-mesh, 1 k-point for the optics, 8 empty bands): 6 s on 4 vCPUs (Intel Xeon).", "Together these used 2.9 vCPU-minutes."]}}